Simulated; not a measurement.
{"formula": "Pt5Sb2", "space_group": "Cmcm", "property": "optical response and colour of a metal", "method": {"name": "r²SCAN", "program": "dft", "known_error": "In our tests on 21 metals, its reflectance near 633 nm missed the measured one by 4 percentage points in the median, but by 19 to 28 in copper, TiN and AuAl₂, and in an earlier test by 38 in VN."}, "notes": ["The spectrum is that of independent particles, without local fields or spin–orbit coupling. The free electrons' damping isn't calculated, but taken as 0.1 eV. The transitions between bands are smeared by 0.1 eV, and their lifetimes, which would smooth peaks and dips, are left out.", "A reflectance is a flat surface's at normal incidence, and the colour is that of its mirror reflection in daylight. They and ε are means over polarisations. The film is free-standing and has that mean ε, and the sunlight is AM1.5G. The sphere is far smaller than the wavelength, and a value for a range is a mean over photon energy.", "The lowest plasmon is taken as the first energy at which ε₁ rises through zero with an ε₂ under 2, or under 5 if that zero is sharp. The strongest peak of energy loss can lie far higher. Over 8 eV ε₁ often grazes zero, so the plasmon can be many eV wide, and another zero could have counted. Its energy hasn't been tested against measurement."], "values": {"unscreened_plasma_energy_of_free_electrons_eV": 3.54, "least_unscreened_plasma_energy_over_polarisations_eV": 2.78, "polarisation_of_plasmon_and_onset": "along c", "lowest_plasmon_eV": 19.12, "interband_onset_eV": null, "reflectance_percent": {"450 nm": 54, "550 nm": 56, "633 nm": 59, "650 nm": 60}, "permittivity_at_633_nm": {"ε1": -3.4, "ε2": 23}, "interband_ε2": {"0.5 eV": 80, "0.75 eV": 55, "1 eV": 44, "1.25 eV": 34, "1.5 eV": 30, "2 eV": 22, "3 eV": 14, "5 eV": 8.3}, "plasmonic_quality_−ε1/ε2_at_633_nm": 0.15, "colour_CIELAB": {"L*": 80, "a*": 1, "b*": 3, "C*": 3}, "sunlight_absorbed_by_an_opaque_piece_percent": 38, "daylight_through_a_10_nm_film_percent": 22, "width_of_hyperbolic_range_eV": 0.0, "absorption_of_a_small_sphere_in_water_um2_per_um3": {"400 to 700 nm": 14, "700 to 1350 nm": 4.2}, "mean_interband_ε2_from_800_to_2500_nm": 45}, "structure": {"cell": {"a": 10.859, "b": 6.219, "c": 7.501}, "sites": [["Pt", "4c", 0, 0.1133, 0.25], ["Pt", "16h", 0.1274, 0.2097, 0.5657], ["Sb", "8g", 0.1663, 0.4205, 0.25]], "relaxed_in": "r²SCAN", "starting_structure": "a guess, made by putting other elements into another crystal's structure, and relaxing or resizing it with learned potentials"}, "ground_state": {"method": "r²SCAN", "program": "dft", "energy_above_hull_meV_per_atom": 0, "magnetic_order": "none"}, "notes_on_the_results": {"notes": ["The free electrons' plasma energy is 3.54 eV (2.8 along a, 3.5 along b and 4.2 along c). The plasmon is given for light polarised along c, where the crystal conducts best. That polarisation's ε₁ first rises through zero at 2.23 eV, but with an ε₂ of 18 that is too damped to count as a plasmon. The lowest zero that is sharp, or has little loss, is the plasmon at 19.12 eV.", "For light polarised along c, the ε₂ of the transitions between bands is already over 1 at 0.3 eV, the lowest energy that is looked at, so no onset is given. A clear window, in which it stays under 1 just above the plasmon, is looked for only where the plasmon lies under 5 eV.", "At 633 nm, depending on the polarisation, it reflects 59% along a, 63% along b and 54% along c, a contrast of 9 points.", "The absorption of a small sphere of it in water has no strong, clear peak between 0.5 and 5 eV, but rises to 57 μm² per μm³ by 5 eV. The sphere's plasmon needs ε₁ near −3.5 and a small ε₂.", "From 0.53 eV to 1.74 eV, ε₁ is negative for one polarisation and positive for another, and that is the widest of several such stretches. But to count as hyperbolic it has to be larger in size than ε₂ in both, and no such range is 0.05 eV wide. Within that stretch it comes nearest at 1.48 eV, where ε is 12 + 32i along a, −13 + 35i along b and −5.2 + 23i along c."]}, "run_times": {"this_property": ["r²SCAN single point with independent-particle optics (14 atoms, 240 k-points, 120-point k-mesh for the optics, 246 bands, k·p interpolation between the k-points): 3.3 min on 4 vCPUs (AMD EPYC)."]}}